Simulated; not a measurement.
{"formula": "Sc5Rh", "space_group": "C2/m", "property": "electric field gradients and quadrupole couplings", "method": {"name": "r²SCAN", "program": "dft", "known_error": "In our tests on 74 crystals, none a known magnet or with a U, 83 quadrupole couplings lay typically 10% from the measured ones, but small ones can be far off, and in four salts with nearly degenerate d orbitals Fe's Mössbauer splittings were mostly 1.6 to 3 times too large."}, "notes": ["The gradients are for atoms at rest. Vzz is the tensor's principal value of largest size. A coupling is the size of eQVzz/h, for the isotope's tabulated quadrupole moment Q (Stone, IAEA, INDC(NDS)-0833, 2021). A site's number counts its element's sites in the structure's order.", "The gradients are those of the magnetic state, whose order, uneven filling of the orbitals or slight distortion can give a site a gradient or an asymmetry that the structure's symmetry forbids. Where it makes a site's atoms differ, the largest is given. An NQR line leaves out the hyperfine field of that order, which would split it."], "caution": "Some of these results are doubtful; see the notes after them.", "values": {"sites": {"Sc1": {"Vzz_1e21_V_per_m2": 2.02, "asymmetry": 0.3, "Vzz_axis": "at 33° to its shortest bond (to Sc)", "isotope": "45Sc", "quadrupole_coupling_size_MHz": 10.7, "highest_NQR_line_MHz": 2.28}, "Sc2": {"Vzz_1e21_V_per_m2": -1.13, "asymmetry": 0.01, "Vzz_axis": "at 37° to its shortest bond (to Rh)", "isotope": "45Sc", "quadrupole_coupling_size_MHz": 5.99, "highest_NQR_line_MHz": 1.28}, "Sc3": {"Vzz_1e21_V_per_m2": 3.21, "asymmetry": 0.2, "Vzz_axis": "at 89° to its shortest bond (to Rh)", "isotope": "45Sc", "quadrupole_coupling_size_MHz": 17.1, "highest_NQR_line_MHz": 3.64}, "Rh": {"Vzz_1e21_V_per_m2": -9.26, "asymmetry": 0.23}}}, "structure": {"cell": {"a": 11.108, "b": 3.377, "c": 7.592, "beta": 111.1}, "sites": [["Sc", "2a", 0, 0, 0], ["Sc", "4i", 0.3304, 0, 0.2005], ["Sc", "4i", 0.3649, 0, 0.629], ["Rh", "2c", 0, 0, 0.5]], "relaxed_in": "r²SCAN", "starting_structure": "a calculated one from the Alexandria database"}, "ground_state": {"method": "r²SCAN", "program": "dft", "energy_above_hull_meV_per_atom": 58, "magnetic_order": "antiferromagnetic"}, "notes_on_the_results": {"notes": ["At Rh, a coarser mesh of k-points may change the gradient by up to a quarter, or by 0.04 × 10²¹ V/m² where it is small.", "The remaining notes are on the crystal's structure and ground state.", "DFT often gives a metal weak moments that the real one lacks, so this one's may not be real."]}, "run_times": {"this_property": ["r²SCAN single point with electric field gradients, 2 runs (12 atoms, spin-polarised): 79 s (405 k-points) and 2.6 min (900 k-points) on 16 vCPUs (AMD EPYC)."]}}